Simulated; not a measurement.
{"formula": "MgIn2S4", "space_group": "Fd-3m", "property": "large polarons", "method": {"name": "r²SCAN, by Fröhlich's model and Feynman's solution of it, from the band masses, the Born charges and the vibrations at Γ", "program": "dft", "known_error": "In our tests on six simple semiconductors and halides, the electrons' coupling lay within 20% of the value that follows from measurements in five (listed by Devreese, arXiv:cond-mat/0004497) and was half of it in CuCl (whose measured phonon we took from memory), and holes, edges of d or f bands and compounds of Pb, Bi or Po weren't tested."}, "notes": ["Spin–orbit coupling is left out. Where the edge is made of the p, d or f levels of In, it can change a mass severalfold, and the other values change with the mass.", "Masses are in electron masses, at the polar phonons' energy from each band edge, and α is the Fröhlich coupling. The model leaves out short-range forces, which can trap a carrier whatever its α.", "Here k is in the reciprocal vectors of the cell that is given.", "The remaining notes are on the crystal's structure and ground state.", "The gap in r²SCAN is typically 20 to 30% too narrow, by our tests."], "caution": "The crystal's structure or ground state is in some doubt; see the notes after the results.", "values": {"electron_frohlich_coupling": 1.04, "electron_polaron_binding_meV": 43, "electron_polaron_mass_m_e": 0.48, "hole_frohlich_coupling": null, "hole_polaron_binding_meV": null, "hole_polaron_mass_m_e": null, "mean_longitudinal_polar_phonon_meV": 41}, "structure": {"origin_choice": 2, "cell": {"a": 10.8}, "sites": [["Mg", "8a", 0.125, 0.125, 0.125], ["In", "16d", 0.5, 0.5, 0.5], ["S", "32e", 0.257, 0.257, 0.257]], "relaxed_in": "r²SCAN", "starting_structure": "a calculated one from the Materials Project"}, "ground_state": {"method": "r²SCAN", "program": "dft", "energy_above_hull_meV_per_atom": 0, "magnetic_order": "none"}, "notes_on_the_results": {"notes": ["ε∞ is 5.61 and ε₀ is 11.4, and 1/ε∞ − 1/ε₀, as a mean over directions, is 0.0905. The longitudinal polar modes that screen most lie between 33 and 47 meV.", "Electrons, at Γ: the conductivity mass is 0.40, and α uses ⟨√m⟩² = 0.40, over 3 bands. Summed over the polar modes, α is 1.04, and with a mean phonon of 41 meV the length √(ħ/2mω) is 15.3 Å. The polaron is bound by 43.2 meV, and its mass is 0.48.", "Holes, at Γ: the conductivity mass is 1.1, and α uses ⟨√m⟩² = 1.1, over 3 bands. Summed over the polar modes, α is 1.74, and with a mean phonon of 41 meV the length √(ħ/2mω) is 9.2 Å. The polaron is bound by 72.7 meV, and its mass is 1.5. The bands' mixing, which is left out, would make the polaron heavier. By direction and band, the masses run from about 0.55 to 5.2 or more, so one mass stands for them only roughly. None of these numbers for the holes counts as a value, since in r²SCAN another valley at a point near k = (0.61, 0.61, 0), or a flat stretch of the band, lies within 0.05 eV of their edge, and the model leaves that out.", "The remaining notes are on the crystal's structure and ground state.", "Only estimates put some other structures of this formula higher, so one may still be lower. They rest partly on a stored DFT result in the DFT code's r²SCAN+rVV10, shifted by a fit to the scale of the DFT code's r²SCAN, and partly on a structure that a learned potential relaxed, and DFT didn't."]}, "run_times": {"this_property": ["r²SCAN DFPT Γ-point phonons, permittivity and Born charges with their ground state (14 atoms, 4×4×4 k-mesh, 4×4×4 k-mesh for the density and further k-points of its own for the field's response): 32 s on 16 vCPUs (AMD EPYC).", "r²SCAN single point with band energies, 4 runs (14 atoms, 3×3×3 k-mesh): from 7 s (bands at 7 k-points) to 13 s (bands at 49 k-points) on 4 vCPUs (AMD EPYC), summing to 34 s.", "Together these used 11 vCPU-minutes."]}}